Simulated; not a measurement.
{"formula": "YMgNiZn", "space_group": "F-43m", "property": "optical response and colour of a metal", "method": {"name": "r²SCAN", "program": "dft", "known_error": "In our tests on 21 metals, its reflectance near 633 nm missed the measured one by 4 percentage points in the median, but by 19 to 28 in copper, TiN and AuAl₂, and in an earlier test by 38 in VN."}, "notes": ["The spectrum is that of independent particles, without local fields or spin–orbit coupling. The free electrons' damping isn't calculated, but taken as 0.1 eV. The transitions between bands are smeared by 0.1 eV, and their lifetimes, which would smooth peaks and dips, are left out.", "A reflectance is a flat surface's at normal incidence, and the colour is that of its mirror reflection in daylight. They and ε are means over polarisations. The film is free-standing and has that mean ε, and the sunlight is AM1.5G. The sphere is far smaller than the wavelength, and a value for a range is a mean over photon energy. The dip is the lowest clear local minimum from 390 to 750 nm, and its place is only rough.", "These are the figures of the magnetic order that is given, and can change much with that order. The plasma energy and colour can be far off if the moments are false. Its magnetic order, with its orbitals, has less symmetry than the structure, and so adds to any difference between polarisations. Domains, or warmth, would average that part out.", "The lowest plasmon is taken as the first energy at which ε₁ rises through zero with an ε₂ under 2, or under 5 if that zero is sharp. The strongest peak of energy loss can lie far higher. Over 8 eV ε₁ often grazes zero, so the plasmon can be many eV wide, and another zero could have counted. Its energy hasn't been tested against measurement."], "caution": "The crystal's structure or ground state is in some doubt; see the notes after the results.", "structure": {"cell": {"a": 6.619}, "sites": [["Y", "4a", 0, 0, 0], ["Mg", "4b", 0.5, 0.5, 0.5], ["Ni", "4c", 0.25, 0.25, 0.25], ["Zn", "4d", 0.75, 0.75, 0.75]], "relaxed_in": "r²SCAN", "starting_structure": "a calculated one from the Alexandria database"}, "values": {"unscreened_plasma_energy_of_free_electrons_eV": 3.59, "least_unscreened_plasma_energy_over_polarisations_eV": 3.53, "lowest_plasmon_eV": 12.95, "interband_onset_eV": null, "reflectance_percent": {"450 nm": 33, "550 nm": 49, "633 nm": 61, "650 nm": 61}, "permittivity_at_633_nm": {"ε1": -7.0, "ε2": 10}, "dip_in_reflectance": {"wavelength_nm": 430, "reflectance_percent": 31}, "interband_ε2": {"0.5 eV": 123, "0.75 eV": 47, "1 eV": 21, "1.25 eV": 14, "1.5 eV": 14, "2 eV": 9.4, "3 eV": 8.2, "5 eV": 7.2}, "plasmonic_quality_−ε1/ε2_at_633_nm": 0.69, "colour_CIELAB": {"L*": 76, "a*": 6, "b*": 19, "C*": 20}, "sunlight_absorbed_by_an_opaque_piece_percent": 37, "daylight_through_a_10_nm_film_percent": 47, "absorption_of_a_small_sphere_in_water_um2_per_um3": {"400 to 700 nm": 26, "700 to 1350 nm": 6.3}, "mean_interband_ε2_from_800_to_2500_nm": 35}, "ground_state": {"method": "r²SCAN", "program": "dft", "energy_above_hull_meV_per_atom": 99, "magnetic_order": "antiferromagnetic"}, "notes_on_the_results": {"notes": ["The free electrons' plasma energy is 3.59 eV (3.7 at 55° from a, 3.5 at 45° from c and 3.5 at 35° from a). The mean ε₁ first rises through zero at 2.53 eV, but with an ε₂ of 7.3 that is too damped to count as a plasmon. The lowest zero that is sharp, or has little loss, is the plasmon at 12.95 eV.", "Up to 8 eV, the mean ε₂ of the transitions between bands has a local peak of 14 at 3.4 eV. It is already over 1 at 0.3 eV, the lowest energy that is looked at, so no onset is given. A clear window, in which it stays under 1 just above the plasmon, is looked for only where the plasmon lies under 5 eV.", "Between 0.5 and 5 eV, a small sphere of it in water absorbs with its most prominent peak at 2.32 eV, where its cross-section for each volume is 34 μm² per μm³ and ε is −2.1 + 6.9i for the polarisation that absorbs most. By 5 eV that cross-section has risen further, to 73. The sphere's plasmon needs ε₁ near −3.5 and a small ε₂.", "The remaining notes are on the crystal's structure and ground state.", "Only some starts reach its moments, and DFT often gives such a metal moments that the real one lacks, so this one's may not be real."]}, "run_times": {"this_property": ["r²SCAN single point with independent-particle optics (8 atoms, 1,372 k-points, 115 bands, k·p interpolation between the k-points, spin-polarised): 5.0 min on 16 vCPUs (Intel Xeon)."]}}